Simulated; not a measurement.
{"formula": "Ge2Se3", "space_group": "R-3m", "property": "surface energy and work function", "of": {"face": "(0 1 -1 11)", "termination": "Se, with Ge at 0.45 Å beneath it as cut"}, "method": {"name": "r²SCAN+rVV10 on a slab", "program": "dft", "known_error": "In our r²SCAN tests, work functions were 0.2 eV too low on average and up to 0.7 (37 faces of 16 crystals), and five elements' mean surface energies within 21% of measurement; compounds' are untested."}, "notes": ["The surface stress is rough: in our test on one face of a metal, it went from 0.8 to 1.9 N/m with the mesh and the thickness.", "Layers, chains or molecules can stay where the learned potential left them, with forces under the limit, so the outer atoms' moves are unsure.", "The cut isn't flat, but goes round some atoms.", "The cut breaks 7.2 Ge–Se (2.57 to 2.75 Å) bonds per nm², for the two new faces together.", "The slab is bare and stoichiometric. A learned potential (PET-OMat) chose its cut and starting positions, from which r²SCAN+rVV10 relaxed it. A reconstruction may have been missed, and no other thickness was tried."], "structure": {"cell": {"a": 3.715, "c": 27.766}, "sites": [["Ge", "6c", 0, 0, 0.3951], ["Se", "3a", 0, 0, 0], ["Se", "6c", 0, 0, 0.2208]], "relaxed_in": "r²SCAN+rVV10", "starting_structure": "a calculated one from the Alexandria database", "slab": {"atoms": 30, "thickness_A": 11.9, "surface_cell": {"a": 3.72, "b": 15.11, "gamma": 82.9}}}, "values": {"surface_energy_J_per_m2": 0.31, "work_function_eV": 5.15, "tensile_surface_stress_averaged_over_directions_N_per_m": 0.7, "outer_atoms_move_out_from_slab_middle_A": {"Se": -0.08}}, "ground_state": {"method": "r²SCAN+rVV10", "program": "dft", "energy_above_hull_meV_per_atom": 75, "magnetic_order": "none"}, "run_times": {"this_property": ["The learned potential PET-OMat, first guess at the structure, which DFT may not use (5 atoms): 13 s on 4 vCPUs (AMD EPYC).", "The learned potential PET-OMat, screening and relaxations of candidate slabs, 3 runs (at most 112 atoms): from 73 s (1 face) to 2.8 min (13 faces) on 16 vCPUs (AMD EPYC), summing to 5.5 min.", "r²SCAN+rVV10 relaxation in a fixed cell (10 atoms, 100 k-points, cell with vacuum, 9 steps): 25 s on 4 vCPUs (Intel Xeon 6975P-C).", "r²SCAN+rVV10 single point, 2 runs: 13 s (10 atoms, 225 k-points, cell with vacuum) and 27 s (5 atoms, 1,800 k-points) on 4 vCPUs (Intel Xeon 6975P-C).", "r²SCAN+rVV10 relaxation in a fixed cell, 3 runs (cell with vacuum): from 69 s (30 atoms, 40 k-points, 6 steps) to 3.8 min (60 atoms, 20 k-points, 9 steps) on 16 vCPUs (AMD EPYC), summing to 6.5 min.", "r²SCAN+rVV10 single point, 5 runs: from 33 s (5 atoms, 1,980 k-points) to 1.7 min (60 atoms, 45 k-points, cell with vacuum) on 16 vCPUs (AMD EPYC), summing to 5.1 min.", "r²SCAN+rVV10 single point (5 atoms, 1,800 k-points): 58 s on 4 vCPUs (AMD EPYC).", "Together these used 4.7 vCPU-hours.", "These runs were for 4 cuts of its faces together."]}}